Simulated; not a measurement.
{"material": "amorphous SiO₂/largely crystalline HfO₂ with an oxide layer of 50% C and 50% Dy", "family": "dipole layers between amorphous silica and largely crystalline hafnia", "design": {"dopant": "Dy", "codopant": "C", "share": 50}, "added_cations_1e14_per_cm2": {"C": 3.63, "Dy": 3.63}, "method": "Learned potentials made this structure. NEP89 quenched the two films, and PET-MAD relaxed them, and then, with every mass set to 25 u, melted the middle of the stack at 5000 K, held it at 3200 K for 4.5 ps, cooled it to 1400 K in 9 ps and then to 100 K, and relaxed it. r²SCAN in our DFT code at 500 eV (PAW, Γ point, dipole correction) then relaxed it for up to 12 steps, towards 0.12 eV/Å. Atoms tagged 0 stayed where the potentials put them, and those tagged 2 moved as one body. The undoped stacks' and crystalline oxides' values were calculated beforehand in our DFT code, with the same PAW files. A threshold shift is the vacuum step of a blank, which is the same stack with a layer of HfO₂, less this stack's. The learned potential is poor for open 4f shells, so it melted Y in place of Dy, and only the DFT relaxation tells the two apart. There Dy is trivalent, with its 4f electrons held in the core, so their levels are left out of the gap. In trials with C alone, no chain of bonds joined the silica to the hafnia in 12 of 16 cells. The shift of such a cell is that of two separate faces with the oxide between them, and not of a bonded gate stack. About half of the carbon was free CO₂.", "check_against_measurements": "This method missed its check: for six elements, differences between mean shifts were 0.32 V off, where 0.25 was allowed and predicting no change gives 0.44. That supports a large change's direction, and not its size. The other quantities are unchecked. No measured shift was compared for C. Measured with Dy alone, in other stacks: about −0.25 V from a 1 nm cap, of which an unknown share reached the interface (Van Elshocht et al., Journal of Vacuum Science and Technology B 27, 209, 2009).", "limits": "There is no silicon channel, gate metal or fixed charge, and the layer was put at the interface by hand. The potentials have no explicit long-range electrostatics. PET-MAD's energies favour large dipoles more than r²SCAN's do, so it probably exaggerates differences between layers. The slab's free faces can set its gap. The melt's height is fixed by an assumed volume for each oxide, which the added thickness mostly repeats.", "note": "This is one small glass. Its step scatters from glass to glass by 0.6 to 1.2 V, depending on the layer, so only the mean of many is a prediction. A state's shares are as our DFT code divides it among the atoms, and another division would give other shares.", "caution": "Some of these results are doubtful; see the notes after them.", "zero_of_the_shifts": "The blank only adds HfO₂ to HfO₂, which should shift nothing, yet its vacuum step lies 0.26 ± 0.05 V from that of the stack with no layer, for an unknown cause. So the zero of these shifts is unsure by about that much, and those from the blank were mostly more negative than the measured ones.", "threshold_shift_of_all_cells_V": {"mean": -0.302, "standard_error": 0.087, "cells": 124, "mean_from_the_stack_with_no_layer": -0.033}, "r2SCAN": {"vacuum_step_hafnia_less_silica_eV": -1.802, "slab_gap_eV": 4.113, "highest_filled_state_shares": {"O": 0.94, "Si": 0.02, "Hf": 0.04, "C": 0.0, "Dy": 0.0}, "lowest_empty_state_shares": {"O": 0.39, "Si": 0.0, "Hf": 0.61, "C": 0.0, "Dy": 0.0}, "threshold_shift_V": 0.433, "largest_force_left_eV_per_angstrom": 0.077, "dopants": {"C": {"effective_coordination_number": 2.73, "oxygen_bond_angstrom": 1.251, "share_of_its_oxygens_on_Si": 0.0, "share_of_its_oxygens_on_Hf": 0.55}, "Dy": {"effective_coordination_number": 5.87, "oxygen_bond_angstrom": 2.281, "share_of_its_oxygens_on_Si": 0.05, "share_of_its_oxygens_on_Hf": 0.77}}, "Si_O_Si_bridges": 45, "oxygens_on_one_Si": 6, "O_O_bonds": 0}, "structure_from_the_learned_potentials": {"cell_angstrom": [10.5, 10.5, 30.0], "elements": "O O Si O O O O Si Si O O Si O O O Si O O Si Si Si O O Si O O O Si O O Si Si O O O O O Si Si O O O Si Si O O Si O O Si O O O O O O O O O Si O Si Si O O O O Si Si O O Si Hf O O O Hf Hf O O O Hf O Hf O Hf Hf O O Hf Hf O O O O Hf O O O O Hf Hf O Hf Hf O O O O O O O O O Hf Hf Hf Hf O O O O O Hf O O Hf O O O O Hf O O O Hf Hf O O O Hf O O O O O O C C O O Dy O Dy C O O O O C Dy O Dy O O O", "tags": "1000101110101100011011011111001100111011010100010001010111100101000010001122121211112122222221222112121221121122111212221221111111121222112212211111111111111111111111", "positions_angstrom": [[9.909, 2.974, 10.325], [0.514, 7.755, 8.108], [7.578, 5.099, 6.146], [5.448, 2.96, 7.501], [0.041, 0.675, 11.303], [6.96, 9.418, 5.929], [0.063, 8.666, 11.149], [8.583, 3.269, 11.192], [2.575, 0.606, 9.446], [1.35, 4.02, 5.562], [0.86, 9.711, 13.546], [0.034, 3.964, 6.546], [1.33, 1.597, 9.286], [4.291, 9.515, 12.818], [3.249, 5.728, 5.792], [6.077, 6.374, 8.4], [7.47, 6.648, 5.573], [10.006, 6.327, 10.023], [10.367, 1.479, 9.927], [3.808, 7.034, 6.556], [5.91, 3.165, 10.603], [7.414, 3.418, 10.066], [5.039, 7.69, 5.728], [7.817, 0.444, 12.222], [1.325, 6.475, 11.915], [7.621, 10.361, 10.711], [5.723, 1.572, 10.609], [5.44, 5.699, 11.437], [6.71, 7.757, 7.833], [0.316, 5.029, 7.738], [6.276, 0.215, 9.859], [3.903, 9.464, 11.263], [4.504, 6.445, 7.93], [2.979, 3.756, 7.633], [8.252, 2.0, 12.156], [2.895, 0.206, 10.973], [9.34, 7.065, 12.673], [4.164, 3.02, 8.458], [10.386, 7.079, 11.439], [8.958, 10.031, 12.957], [4.05, 3.232, 5.31], [2.046, 6.117, 9.451], [5.555, 2.891, 5.894], [10.474, 9.865, 12.238], [9.461, 0.794, 8.74], [3.743, 1.508, 8.866], [9.966, 0.881, 7.211], [5.163, 9.591, 10.22], [0.534, 10.145, 6.898], [2.902, 4.169, 6.042], [2.411, 9.718, 8.638], [6.066, 6.158, 9.994], [6.595, 4.036, 5.382], [5.797, 4.138, 11.904], [0.008, 2.388, 6.934], [6.49, 0.385, 13.086], [6.258, 6.572, 12.506], [3.836, 5.756, 11.486], [3.139, 8.114, 10.874], [0.559, 6.25, 8.749], [9.084, 4.483, 5.981], [5.347, 10.087, 13.908], [1.488, 8.949, 7.552], [4.672, 3.791, 9.754], [8.576, 0.774, 6.401], [6.12, 1.372, 5.719], [6.996, 5.216, 7.682], [7.029, 0.372, 6.655], [2.601, 6.602, 10.911], [2.605, 8.134, 6.666], [6.599, 0.377, 8.28], [6.583, 7.89, 6.209], [1.583, 1.828, 19.439], [3.157, 7.516, 18.882], [6.515, 5.5, 24.682], [1.596, 0.252, 22.876], [4.122, 3.637, 20.513], [2.707, 8.999, 23.158], [2.748, 3.594, 19.06], [9.373, 3.75, 22.678], [5.892, 6.874, 19.828], [9.594, 7.09, 20.571], [5.652, 4.135, 19.318], [9.597, 3.64, 20.52], [4.073, 2.002, 24.647], [1.717, 9.106, 18.484], [0.121, 0.248, 24.264], [4.126, 0.252, 22.682], [9.322, 2.001, 24.638], [2.71, 2.002, 23.167], [7.957, 5.499, 23.155], [9.32, 5.504, 24.634], [6.517, 8.995, 24.683], [2.874, 1.929, 21.039], [1.264, 2.0, 24.69], [5.372, 0.246, 24.267], [4.124, 3.749, 22.683], [0.616, 7.773, 19.579], [5.514, 9.157, 20.676], [6.843, 3.747, 22.876], [4.157, 7.474, 20.581], [5.37, 7.247, 24.261], [0.502, 10.485, 19.477], [5.371, 3.748, 24.268], [7.959, 1.999, 23.16], [6.456, 8.369, 17.5], [2.917, 0.309, 18.876], [1.594, 3.75, 22.877], [3.241, 5.562, 20.908], [2.954, 9.1, 21.055], [9.371, 7.248, 22.671], [6.843, 0.248, 22.873], [8.162, 5.416, 20.974], [8.119, 0.114, 19.087], [7.921, 5.92, 13.288], [0.118, 3.75, 24.266], [5.805, 9.956, 16.551], [2.707, 5.501, 23.161], [1.263, 5.502, 24.684], [9.375, 0.253, 22.676], [8.36, 7.214, 19.02], [4.121, 7.247, 22.677], [6.516, 1.996, 24.687], [4.254, 0.22, 20.432], [8.184, 2.013, 20.987], [8.519, 8.942, 21.016], [9.413, 0.328, 20.591], [0.179, 3.027, 18.599], [0.229, 2.024, 20.948], [1.444, 7.148, 17.078], [9.463, 1.498, 15.86], [0.118, 7.249, 24.258], [8.294, 3.765, 18.95], [1.59, 7.25, 22.866], [4.073, 8.997, 24.633], [7.957, 8.998, 23.153], [7.126, 5.523, 19.148], [0.21, 5.32, 20.418], [6.841, 7.249, 22.865], [1.265, 8.996, 24.683], [6.986, 8.874, 19.294], [9.322, 9.0, 24.628], [4.072, 5.502, 24.638], [3.728, 6.807, 15.289], [8.408, 4.735, 15.088], [7.487, 5.198, 17.043], [4.838, 0.556, 15.114], [7.591, 5.492, 15.805], [8.288, 1.186, 16.26], [7.558, 2.063, 16.853], [5.58, 0.175, 18.529], [6.823, 1.995, 19.151], [7.865, 10.489, 16.079], [9.349, 3.62, 17.009], [3.753, 7.791, 15.871], [6.991, 6.4, 15.201], [8.661, 4.527, 12.161], [0.908, 9.774, 16.869], [3.742, 8.79, 16.491], [0.322, 6.704, 16.634], [1.793, 5.716, 18.944], [0.04, 5.503, 17.085], [10.118, 9.588, 15.28], [5.309, 1.924, 20.651], [10.062, 7.332, 15.855], [5.975, 8.895, 14.802]]}, "structure_after_r2SCAN": {"cell_angstrom": [10.5, 10.5, 30.0], "elements": "O O Si O O O O Si Si O O Si O O O Si O O Si Si Si O O Si O O O Si O O Si Si O O O O O Si Si O O O Si Si O O Si O O Si O O O O O O O O O Si O Si Si O O O O Si Si O O Si Hf O O O Hf Hf O O O Hf O Hf O Hf Hf O O Hf Hf O O O O Hf O O O O Hf Hf O Hf Hf O O O O O O O O O Hf Hf Hf Hf O O O O O Hf O O Hf O O O O Hf O O O Hf Hf O O O Hf O O O O O O C C O O Dy O Dy C O O O O C Dy O Dy O O O", "tags": "1000101110101100011011011111001100111011010100010001010111100101000010001122121211112122222221222112121221121122111212221221111111121222112212211111111111111111111111", "positions_angstrom": [[9.903, 2.933, 10.343], [0.514, 7.755, 8.108], [7.578, 5.099, 6.146], [5.448, 2.96, 7.501], [0.052, 0.638, 11.306], [6.96, 9.418, 5.929], [0.006, 8.624, 11.11], [8.566, 3.212, 11.192], [2.588, 0.597, 9.457], [1.35, 4.02, 5.562], [0.895, 9.573, 13.476], [0.034, 3.964, 6.546], [1.339, 1.583, 9.31], [4.348, 9.375, 12.779], [3.249, 5.728, 5.792], [6.077, 6.374, 8.4], [7.47, 6.648, 5.573], [10.009, 6.291, 10.027], [10.375, 1.449, 9.935], [3.808, 7.034, 6.556], [5.891, 3.125, 10.613], [7.397, 3.354, 10.068], [5.039, 7.69, 5.728], [7.812, 0.397, 12.24], [1.34, 6.474, 11.912], [7.609, 10.341, 10.719], [5.701, 1.533, 10.63], [5.461, 5.671, 11.44], [6.71, 7.757, 7.833], [0.316, 5.029, 7.738], [6.274, 0.194, 9.856], [3.92, 9.419, 11.232], [4.504, 6.445, 7.93], [2.979, 3.756, 7.633], [8.233, 1.96, 12.18], [2.933, 0.187, 10.98], [9.387, 7.01, 12.727], [4.164, 3.02, 8.458], [10.386, 7.043, 11.44], [8.967, 9.98, 12.939], [4.05, 3.232, 5.31], [2.046, 6.095, 9.446], [5.555, 2.891, 5.894], [10.462, 9.812, 12.213], [9.461, 0.794, 8.74], [3.743, 1.508, 8.866], [9.966, 0.881, 7.211], [5.167, 9.555, 10.177], [0.534, 10.145, 6.898], [2.902, 4.169, 6.042], [2.411, 9.718, 8.638], [6.07, 6.137, 9.994], [6.595, 4.036, 5.382], [5.787, 4.102, 11.906], [0.008, 2.388, 6.934], [6.492, 0.311, 13.125], [6.323, 6.506, 12.508], [3.856, 5.769, 11.5], [3.122, 8.101, 10.812], [0.559, 6.25, 8.749], [9.084, 4.483, 5.981], [5.429, 9.85, 13.888], [1.488, 8.949, 7.552], [4.666, 3.772, 9.764], [8.576, 0.774, 6.401], [6.12, 1.372, 5.719], [6.996, 5.216, 7.682], [7.029, 0.372, 6.655], [2.61, 6.586, 10.898], [2.605, 8.134, 6.666], [6.599, 0.377, 8.28], [6.583, 7.89, 6.209], [1.761, 1.281, 19.322], [3.336, 6.943, 18.789], [6.725, 4.935, 24.594], [1.806, -0.313, 22.788], [4.294, 3.076, 20.425], [2.917, 8.434, 23.07], [2.94, 3.038, 18.967], [9.583, 3.185, 22.589], [6.072, 6.338, 19.717], [9.776, 6.53, 20.477], [5.844, 3.578, 19.274], [9.794, 3.093, 20.418], [4.283, 1.437, 24.558], [1.897, 8.551, 18.394], [0.331, -0.317, 24.175], [4.336, -0.313, 22.594], [9.532, 1.436, 24.549], [2.92, 1.436, 23.078], [8.167, 4.934, 23.066], [9.53, 4.939, 24.545], [6.727, 8.43, 24.594], [3.049, 1.363, 20.937], [1.474, 1.435, 24.602], [5.582, -0.319, 24.179], [4.334, 3.184, 22.594], [0.785, 7.202, 19.466], [5.693, 8.6, 20.579], [7.053, 3.182, 22.787], [4.334, 6.909, 20.486], [5.58, 6.682, 24.172], [0.687, 9.925, 19.398], [5.581, 3.183, 24.18], [8.169, 1.434, 23.071], [6.626, 7.846, 17.405], [3.098, -0.25, 18.772], [1.804, 3.185, 22.788], [3.425, 4.999, 20.82], [3.141, 8.539, 20.958], [9.581, 6.683, 22.582], [7.053, -0.317, 22.784], [8.35, 4.858, 20.886], [8.301, -0.437, 19.006], [7.961, 5.84, 13.312], [0.328, 3.184, 24.177], [5.982, 9.455, 16.487], [2.917, 4.936, 23.072], [1.473, 4.937, 24.596], [9.585, -0.312, 22.587], [8.54, 6.65, 18.927], [4.331, 6.682, 22.588], [6.726, 1.431, 24.598], [4.437, -0.331, 20.332], [8.378, 1.463, 20.892], [8.703, 8.381, 20.924], [9.599, -0.228, 20.5], [0.368, 2.516, 18.487], [0.42, 1.474, 20.835], [1.631, 6.626, 16.969], [9.64, 1.004, 15.832], [0.328, 6.684, 24.169], [8.486, 3.224, 18.852], [1.8, 6.685, 22.777], [4.283, 8.432, 24.544], [8.167, 8.433, 23.064], [7.3, 4.965, 19.071], [0.399, 4.77, 20.331], [7.051, 6.684, 22.777], [1.475, 8.431, 24.594], [7.169, 8.309, 19.208], [9.532, 8.435, 24.539], [4.282, 4.937, 24.549], [3.989, 6.193, 15.215], [8.54, 4.388, 14.994], [7.61, 4.64, 16.976], [4.904, 0.139, 15.21], [7.703, 5.032, 15.758], [8.458, 0.686, 16.211], [7.706, 1.564, 16.771], [5.758, -0.344, 18.458], [7.005, 1.462, 19.076], [8.059, 9.979, 16.045], [9.506, 3.129, 16.895], [3.99, 7.186, 15.788], [7.04, 5.973, 15.258], [8.656, 4.5, 12.12], [1.106, 9.268, 16.793], [3.958, 8.201, 16.385], [0.492, 6.205, 16.539], [1.958, 5.155, 18.831], [0.196, 5.01, 16.997], [10.282, 9.144, 15.23], [5.49, 1.368, 20.574], [10.228, 6.859, 15.782], [6.164, 8.601, 14.623]]}, "notes_on_the_results": {"known_limit": "Where our DFT code holds a lanthanide's 4f shell in the core, it uses pslibrary's PAW files with an added f projector. That projector was set by agreement with VASP, so a repeat in VASP isn't wholly independent. "}, "run_times": ["melt and quench of 2 cells with the learned potential PET-MAD, 64 runs (166 atoms): 3,417 to 6,874 s each on 4 vCPUs (AMD EPYC, Intel Xeon).", "r²SCAN relaxation in our DFT code, 124 runs (166 atoms): 164 to 922 s each on 16 vCPUs (AMD EPYC, Intel Xeon).", "HSE06 single point in our DFT code, 4 runs (166 atoms): 474 to 797 s each on 16 vCPUs (AMD EPYC, Intel Xeon)."]}